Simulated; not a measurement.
{"material": "amorphous SiO₂/largely crystalline HfO₂ with an oxide layer of 75% In and 25% Ta", "family": "dipole layers between amorphous silica and largely crystalline hafnia", "design": {"dopant": "Ta", "codopant": "In", "share": 75}, "added_cations_1e14_per_cm2": {"In": 5.44, "Ta": 1.81}, "method": "Learned potentials made this structure. NEP89 quenched the two films, and PET-MAD relaxed them, and then, with every mass set to 25 u, melted the middle of the stack at 5000 K, held it at 3200 K for 4.5 ps, cooled it to 1400 K in 9 ps and then to 100 K, and relaxed it. r²SCAN at 500 eV (PAW, Γ point, dipole correction) then relaxed it for up to 12 steps, towards 0.12 eV/Å. Atoms tagged 0 stayed where the potentials put them, and those tagged 2 moved as one body. The undoped stacks' and crystalline oxides' values were calculated beforehand in the DFT code, with the same PAW files. A threshold shift is the vacuum step of a blank, which is the same stack with a layer of HfO₂, less this stack's.", "check_against_measurements": "This method missed its check: for six elements, differences between mean shifts were 0.32 V off, where 0.25 was allowed and predicting no change gives 0.44. That supports a large change's direction, and not its size. The other quantities are unchecked. No measured shift was compared for In.", "limits": "There is no silicon channel, gate metal or fixed charge, and the layer was put at the interface by hand. The potentials have no explicit long-range electrostatics. PET-MAD's energies favour large dipoles more than r²SCAN's do, so it probably exaggerates differences between layers. The slab's free faces can set its gap. The melt's height is fixed by an assumed volume for each oxide, which the added thickness mostly repeats.", "note": "This is one small glass. Its step scatters from glass to glass by 0.6 to 1.2 V, depending on the layer, so only the mean of many is a prediction. A state's shares are as the DFT code divides it among the atoms, and another division would give other shares.", "zero_of_the_shifts": "The blank only adds HfO₂ to HfO₂, which should shift nothing, yet its vacuum step lies 0.26 ± 0.05 V from that of the stack with no layer, for an unknown cause. So the zero of these shifts is unsure by about that much, and those from the blank were mostly more negative than the measured ones. This layer's mean shift is negative from the blank and positive from the stack with no layer, so the calculation doesn't show which way it moves a threshold.", "threshold_shift_of_all_cells_V": {"mean": -0.159, "standard_error": 0.066, "cells": 127, "mean_from_the_stack_with_no_layer": 0.106}, "r2SCAN": {"vacuum_step_hafnia_less_silica_eV": -2.203, "slab_gap_eV": 3.114, "highest_filled_state_shares": {"O": 0.96, "Si": 0.03, "Hf": 0.0, "Ta": 0.0, "In": 0.01}, "lowest_empty_state_shares": {"O": 0.54, "Si": 0.05, "Hf": 0.03, "Ta": 0.01, "In": 0.37}, "threshold_shift_V": -0.183, "largest_force_left_eV_per_angstrom": 0.048, "dopants": {"In": {"effective_coordination_number": 4.1, "oxygen_bond_angstrom": 2.084, "share_of_its_oxygens_on_Si": 0.57, "share_of_its_oxygens_on_Hf": 0.48}, "Ta": {"effective_coordination_number": 4.36, "oxygen_bond_angstrom": 1.891, "share_of_its_oxygens_on_Si": 0.12, "share_of_its_oxygens_on_Hf": 0.62}}, "Si_O_Si_bridges": 39, "oxygens_on_one_Si": 18, "O_O_bonds": 0}, "structure_from_the_learned_potentials": {"cell_angstrom": [10.5, 10.5, 29.0], "elements": "O Si Si Si O O O Si O O O Si Si O Si O Si Si Si O Si O O Si O O O Si Si O O O O O Si O O Si O O Si O O O O Si O O Si O O O O Si O Si O O O Si Si O O Si O O O O O O O O Hf O O Hf O O O O Hf O O Hf Hf O Hf O O O Hf O Hf O O O O O Hf O Hf O O O Hf O O Hf O O Hf Hf O O Hf O O O O Hf Hf O O O O Hf O Hf O O Hf O O O Hf O O O Hf O Hf O O Hf O O O O Ta In O In O O O Ta In O In O O O O In O In", "tags": "1110001111100100011011100101100111000101100000110010101100000111001000012121221112122112221111122121211122121111212222112211112222121122222211211111111111111111111111", "positions_angstrom": [[3.64, 3.938, 12.416], [3.89, 4.927, 11.111], [6.451, 7.314, 9.011], [1.159, 3.825, 5.846], [6.919, 7.622, 5.862], [6.469, 1.469, 6.083], [5.878, 5.325, 15.199], [6.848, 5.889, 11.502], [1.345, 2.609, 11.245], [9.957, 1.376, 9.702], [5.506, 8.318, 9.848], [8.874, 3.632, 6.172], [10.361, 4.846, 8.347], [8.551, 2.24, 14.853], [3.841, 4.795, 5.65], [1.033, 4.197, 7.433], [7.846, 0.888, 6.761], [7.163, 0.822, 9.86], [4.625, 9.682, 9.757], [4.77, 3.497, 5.251], [9.02, 7.288, 13.269], [10.233, 4.072, 9.755], [4.935, 9.168, 13.045], [8.081, 8.376, 6.746], [1.217, 0.791, 8.083], [8.702, 6.624, 14.7], [1.856, 8.238, 7.264], [3.511, 9.829, 12.489], [0.391, 0.054, 9.309], [8.982, 2.022, 6.465], [10.392, 9.069, 8.716], [7.517, 4.515, 11.966], [9.035, 8.959, 13.225], [0.592, 1.257, 13.725], [2.26, 1.358, 6.98], [3.602, 4.779, 7.249], [3.718, 9.927, 8.474], [10.379, 2.682, 10.601], [2.317, 4.683, 5.058], [9.315, 2.69, 11.86], [7.053, 1.753, 14.509], [7.567, 8.204, 8.305], [1.594, 2.268, 5.832], [10.159, 4.002, 5.22], [4.715, 6.122, 5.328], [6.066, 3.047, 6.134], [2.674, 5.951, 10.942], [5.572, 0.473, 9.846], [0.318, 7.854, 7.739], [0.245, 6.421, 8.513], [0.942, 10.121, 10.758], [8.157, 9.908, 6.205], [3.356, 0.881, 12.767], [4.162, 3.597, 8.192], [7.791, 10.353, 11.012], [2.422, 7.981, 17.546], [7.372, 3.883, 5.61], [3.384, 2.216, 7.793], [7.768, 0.681, 8.346], [3.17, 9.232, 7.097], [5.41, 7.195, 6.338], [4.129, 4.046, 9.753], [7.171, 6.236, 9.96], [7.716, 2.926, 11.776], [5.585, 6.609, 7.853], [2.811, 0.039, 6.204], [3.562, 9.53, 10.924], [9.612, 7.793, 6.618], [8.996, 4.578, 7.494], [4.389, 8.449, 6.406], [5.712, 3.369, 7.706], [10.398, 6.859, 12.595], [4.269, 0.021, 23.514], [5.682, 7.146, 19.166], [5.741, 0.022, 22.129], [6.048, 0.039, 19.304], [2.976, 8.779, 23.886], [8.262, 7.02, 21.934], [6.376, 1.86, 20.09], [1.893, 5.352, 20.292], [2.424, 10.466, 19.652], [8.265, 3.521, 21.936], [9.315, 9.801, 15.984], [4.269, 3.522, 23.516], [6.853, 5.274, 22.42], [7.099, 8.97, 20.297], [2.245, 2.486, 13.01], [5.736, 7.023, 22.126], [0.17, 1.771, 23.937], [0.17, 8.773, 23.939], [7.453, 9.598, 16.503], [3.457, 2.026, 18.151], [4.232, 1.444, 16.245], [2.91, 7.272, 18.958], [9.528, 8.184, 19.822], [3.016, 0.023, 21.928], [5.417, 8.77, 23.942], [1.529, 8.798, 20.372], [9.521, 3.521, 23.517], [7.418, 5.079, 17.781], [1.603, 5.276, 22.415], [4.264, 9.873, 19.623], [3.428, 6.55, 13.944], [6.366, 8.13, 15.492], [1.606, 1.774, 22.413], [0.485, 7.025, 22.124], [3.379, 7.418, 16.459], [6.856, 1.772, 22.422], [8.512, 2.96, 18.874], [1.936, 1.796, 20.363], [7.726, 7.057, 19.402], [7.258, 6.337, 16.032], [5.741, 3.523, 22.129], [5.813, 0.2, 17.322], [1.605, 8.774, 22.412], [0.49, 0.024, 22.123], [0.168, 5.273, 23.939], [5.414, 5.273, 23.942], [0.867, 7.483, 17.661], [6.638, 3.777, 19.221], [9.519, 7.022, 23.516], [8.267, 0.016, 21.936], [6.996, 5.281, 20.361], [5.944, 2.291, 15.524], [4.501, 4.47, 19.417], [9.165, 10.074, 20.0], [3.014, 3.524, 21.932], [9.524, 0.02, 23.515], [8.228, 5.274, 23.89], [8.23, 1.774, 23.891], [0.766, 7.008, 19.608], [2.974, 5.278, 23.886], [8.052, 10.415, 18.445], [0.742, 1.785, 16.398], [6.855, 8.772, 22.419], [3.01, 7.032, 21.93], [0.489, 3.524, 22.124], [2.978, 1.775, 23.885], [4.266, 7.024, 23.514], [5.418, 1.772, 23.942], [4.232, 6.394, 20.09], [0.263, 0.272, 19.088], [8.228, 8.772, 23.892], [2.65, 3.393, 19.456], [2.261, 9.627, 17.688], [6.858, 2.152, 12.933], [9.732, 4.153, 16.265], [0.972, 3.796, 14.034], [10.388, 2.677, 15.037], [4.159, 4.677, 14.419], [5.245, 5.748, 11.601], [4.318, 8.323, 14.928], [7.222, 2.386, 10.338], [0.933, 3.732, 18.472], [7.554, 7.102, 12.397], [9.67, 4.186, 18.12], [1.929, 6.869, 12.586], [7.811, 7.774, 17.529], [7.0, 9.564, 12.72], [3.361, 2.834, 14.96], [3.765, 10.31, 15.416], [9.599, 5.799, 19.166], [7.024, 0.109, 14.58], [0.27, 10.018, 12.651], [2.189, 8.987, 13.071], [0.356, 10.381, 17.059]]}, "structure_after_r2SCAN": {"cell_angstrom": [10.5, 10.5, 29.0], "elements": "O Si Si Si O O O Si O O O Si Si O Si O Si Si Si O Si O O Si O O O Si Si O O O O O Si O O Si O O Si O O O O Si O O Si O O O O Si O Si O O O Si Si O O Si O O O O O O O O Hf O O Hf O O O O Hf O O Hf Hf O Hf O O O Hf O Hf O O O O O Hf O Hf O O O Hf O O Hf O O Hf Hf O O Hf O O O O Hf Hf O O O O Hf O Hf O O Hf O O O Hf O O O Hf O Hf O O Hf O O O O Ta In O In O O O Ta In O In O O O O In O In", "tags": "1110001111100100011011100101100111000101100000110010101100000111001000012121221112122112221111122121211122121111212222112211112222121122222211211111111111111111111111", "positions_angstrom": [[3.737, 3.886, 12.391], [3.931, 4.903, 11.1], [6.464, 7.299, 9.002], [1.159, 3.825, 5.846], [6.919, 7.622, 5.862], [6.469, 1.469, 6.083], [5.967, 5.261, 15.185], [6.876, 5.863, 11.469], [1.398, 2.592, 11.211], [9.976, 1.365, 9.717], [5.53, 8.297, 9.852], [8.874, 3.632, 6.172], [10.361, 4.846, 8.347], [8.682, 2.156, 14.844], [3.841, 4.795, 5.65], [1.033, 4.197, 7.433], [7.846, 0.888, 6.761], [7.169, 0.797, 9.858], [4.63, 9.648, 9.75], [4.77, 3.497, 5.251], [9.081, 7.221, 13.207], [10.252, 4.067, 9.755], [4.996, 9.099, 12.999], [8.081, 8.376, 6.746], [1.217, 0.791, 8.083], [8.792, 6.544, 14.64], [1.856, 8.238, 7.264], [3.555, 9.742, 12.466], [0.405, 0.047, 9.304], [8.982, 2.022, 6.465], [10.392, 9.069, 8.716], [7.534, 4.491, 11.952], [9.111, 8.884, 13.168], [0.687, 1.215, 13.686], [2.26, 1.358, 6.98], [3.602, 4.779, 7.249], [3.718, 9.927, 8.474], [10.42, 2.676, 10.588], [2.317, 4.683, 5.058], [9.366, 2.697, 11.859], [7.182, 1.684, 14.485], [7.567, 8.204, 8.305], [1.594, 2.268, 5.832], [10.159, 4.002, 5.22], [4.715, 6.122, 5.328], [6.066, 3.047, 6.134], [2.692, 5.896, 10.954], [5.577, 0.439, 9.881], [0.318, 7.854, 7.739], [0.245, 6.421, 8.513], [0.989, 10.117, 10.744], [8.157, 9.908, 6.205], [3.405, 0.8, 12.715], [4.162, 3.597, 8.192], [7.831, 10.329, 10.991], [2.602, 7.905, 17.506], [7.372, 3.883, 5.61], [3.384, 2.216, 7.793], [7.768, 0.681, 8.346], [3.17, 9.232, 7.097], [5.41, 7.195, 6.338], [4.152, 4.021, 9.752], [7.202, 6.214, 9.933], [7.763, 2.906, 11.762], [5.585, 6.609, 7.853], [2.811, 0.039, 6.204], [3.565, 9.433, 10.907], [9.612, 7.793, 6.618], [8.996, 4.578, 7.494], [4.389, 8.449, 6.406], [5.712, 3.369, 7.706], [10.442, 6.749, 12.531], [4.503, -0.038, 23.471], [5.86, 7.068, 19.13], [5.975, -0.037, 22.086], [6.236, -0.023, 19.25], [3.21, 8.72, 23.843], [8.495, 6.962, 21.892], [6.554, 1.802, 20.032], [2.099, 5.294, 20.25], [2.611, 10.412, 19.591], [8.498, 3.462, 21.893], [9.485, 9.701, 15.928], [4.503, 3.463, 23.474], [7.087, 5.216, 22.378], [7.294, 8.911, 20.251], [2.344, 2.433, 12.943], [5.97, 6.964, 22.084], [0.404, 1.712, 23.894], [0.403, 8.714, 23.896], [7.614, 9.527, 16.443], [3.601, 1.962, 18.087], [4.37, 1.353, 16.192], [3.09, 7.22, 18.927], [9.72, 8.141, 19.767], [3.249, -0.036, 21.885], [5.651, 8.712, 23.899], [1.727, 8.742, 20.329], [9.755, 3.462, 23.474], [7.587, 5.0, 17.728], [1.836, 5.217, 22.372], [4.449, 9.816, 19.546], [3.492, 6.475, 13.937], [6.502, 8.061, 15.444], [1.84, 1.715, 22.371], [0.719, 6.966, 22.081], [3.574, 7.326, 16.441], [7.09, 1.713, 22.379], [8.683, 2.907, 18.838], [2.139, 1.741, 20.318], [7.907, 7.004, 19.349], [7.372, 6.266, 15.983], [5.975, 3.464, 22.087], [5.98, 0.128, 17.275], [1.839, 8.715, 22.369], [0.724, -0.036, 22.08], [0.401, 5.214, 23.896], [5.648, 5.214, 23.9], [1.048, 7.398, 17.619], [6.8, 3.723, 19.162], [9.753, 6.964, 23.474], [8.501, -0.043, 21.893], [7.209, 5.209, 20.314], [6.09, 2.215, 15.523], [4.683, 4.402, 19.354], [9.356, 10.026, 19.934], [3.247, 3.465, 21.89], [9.758, -0.039, 23.473], [8.461, 5.216, 23.847], [8.464, 1.715, 23.848], [0.945, 6.95, 19.566], [3.207, 5.219, 23.843], [8.23, 10.337, 18.377], [0.872, 1.732, 16.354], [7.088, 8.713, 22.377], [3.243, 6.973, 21.888], [0.722, 3.466, 22.081], [3.211, 1.716, 23.842], [4.5, 6.965, 23.472], [5.651, 1.713, 23.9], [4.405, 6.32, 20.039], [0.45, 0.205, 19.019], [8.461, 8.713, 23.85], [2.813, 3.333, 19.387], [2.431, 9.55, 17.643], [6.94, 2.128, 12.936], [9.876, 4.117, 16.212], [1.131, 3.751, 14.019], [10.518, 2.626, 14.998], [4.243, 4.606, 14.403], [5.275, 5.747, 11.573], [4.454, 8.23, 14.878], [7.242, 2.36, 10.341], [1.083, 3.682, 18.435], [7.586, 7.068, 12.374], [9.818, 4.139, 18.067], [1.966, 6.788, 12.608], [7.964, 7.701, 17.474], [7.067, 9.477, 12.671], [3.506, 2.725, 14.901], [3.9, 10.221, 15.368], [9.775, 5.754, 19.112], [7.154, 0.038, 14.53], [0.338, 9.971, 12.631], [2.236, 8.911, 13.069], [0.536, 10.306, 16.982]]}, "run_times": ["melt and quench of 2 cells with the learned potential PET-MAD, 64 runs (166 atoms): 2,047 to 6,101 s each on 4 vCPUs (AMD EPYC, Intel Xeon).", "r²SCAN relaxation, 128 runs (166 atoms): 127 to 1,337 s each on 16 vCPUs (AMD EPYC, Intel Xeon).", "HSE06 single point, 4 runs (166 atoms): 655 to 1,292 s each on 16 vCPUs (AMD EPYC, Intel Xeon)."]}